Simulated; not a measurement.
{"material": "P-1 HfZrO₄(101) on Fm-3m Pt(100)", "what": "A dielectric film's permittivity, and the inverse capacitance of its ideal interface, calculated in r²SCAN+rVV10", "check_against_measurements": "The interface capacitance from this method failed its check against measurements, so it is only an ideal, abrupt interface's and shouldn't be taken for a real device's. On six measured capacitors it did worse than guessing, being about 60 m²/F too low for two of amorphous Al₂O₃, for which sapphire stood in, and from 7 too low to 9 too high for the others. The permittivities were far better than guessing, but also missed the bars that were set beforehand: the static one through a few crystals with soft modes, and the electronic one narrowly.", "cell": {"method": "Both lattices are from r²SCAN+rVV10 in VASP, and the electrode is strained to fit the film. This is the pair's smallest fit, whose faces needn't be those that would grow. The learned potential PET-MAD, with D3's dispersion, relaxed 32 placings and chose the endings and how the two lie. r²SCAN+rVV10 in our DFT code then relaxed the stack to 0.01 eV/Å, within any symmetry that it nearly had, and with the electrode's last 3 Å held where that potential left it. The DFT runs have no spin. It wasn't searched for unstable modes, and nothing tests whether the two would react.", "film": {"bulk_lattice_lengths_A": [5.118, 5.194, 5.295], "atoms": 144, "thickness_between_outer_atoms_A": 23.8, "plane_at_the_interface_before_relaxing": "2 O"}, "electrode": {"bulk_lattice_lengths_A": [3.935, 3.935, 3.935], "atoms": 45, "thickness_between_outer_atoms_A": 8.0, "plane_at_the_interface_before_relaxing": "9 Pt", "strain_in_the_plane": "+4.7% and −4.0%"}, "shortest_distance_across": "1.97 Å, from the electrode's Pt to the film's O"}, "warnings": ["The film is one ordered cell that stands in for an alloy, and its face is named on that cell's axes."], "definitions": "The permittivity is along the film's normal. For a film of thickness t, 1/C per area is t/(ε ε₀) plus this one interface's inverse capacitance, and a capacitor's other interface adds its own. t counts from where the film would begin if all its atoms had the density of its middle, and each Å by which that plane is moved into the film adds 11.29/ε m²/F. A negative value only means that the film acts thinner than t. The added oxide thickness is the same quantity in Å of SiO₂. The electrode's imperfect screening is included. A small part of that, the Fermi level's rise within its bands, was worked out from its levels outside the program. Here t counts from 1.38 Å above the electrode's highest atom. Our DFT code's own output counts t from the input's dielectric_boundary, midway between the two sides, and lacks that small part, so it prints another value.", "with_relaxed_ions": {"method": "r²SCAN+rVV10, on 3×3 k-points with 0.15 eV of Gaussian smearing. A charged sheet over the film draws in 3×10¹² electrons per cm², and the values come from a straight line through the potential's change in the film. The ions relax in its field, at 0 K, with the film free along its normal and in shear but clamped in its plane. Constant forces cancel those that the first relaxation left.", "program": "Our DFT code (PAW, 500 eV)", "known_error": "The permittivity was a median of 4% from measurements at room temperature, on 39 crystals, but four of the five measured above 30 came out 18 to 110% too high. The inverse capacitance failed its check, and in trials on about 40 stacks a thicker film, a tighter relaxation or an electrode's finer k-mesh moved it by up to 0.8 m²/F, but for one that then fell into another structure.", "errors_from_the_lines_bend_and_any_leak_alone": {"permittivity": 0.06, "inverse_capacitance_m2_per_F": 0.03}, "static_permittivity": 17.3, "inverse_interface_capacitance_m2_per_F": 0.8, "added_oxide_thickness_A": 0.3}, "with_frozen_ions": {"method": "r²SCAN+rVV10, on 3×3 k-points with 0.15 eV of Gaussian smearing. A charged sheet over the film draws in 3×10¹² electrons per cm², and the values come from a straight line through the potential's change in the film. The ions are frozen.", "program": "Our DFT code (PAW, 500 eV)", "known_error": "The permittivity was 5% too high on average, against 36 measured crystals. This inverse capacitance wasn't compared with measurements. A k-mesh twice as fine moved it by up to 0.3 m²/F on ten electrodes. VASP repeated it within 0.5 on five of the six stacks that had a value in both codes.", "errors_from_the_lines_bend_and_any_leak_alone": {"permittivity": 0.002, "inverse_capacitance_m2_per_F": 0.02}, "electronic_permittivity": 4.57, "inverse_interface_capacitance_m2_per_F": 0.8, "added_oxide_thickness_A": 0.3}, "bulk_crystal": {"method": "The dielectric response of the film's bulk crystal in r²SCAN+rVV10, along the film's normal, at 0 K and in a fixed cell", "program": "our DFT code", "known_error": "Against measurements, the electronic value was 5% too high on average (41 crystals). The static one was a median of 5% off (43), but up to 60% too high where a mode is soft, and over three times too high in rutile.", "pressure_at_this_lattice_GPa": -0.1, "static_permittivity": 17.3, "electronic_permittivity": 4.57}, "structure": {"about": "As relaxed above. The first 144 atoms are the film's.", "cell_in_the_plane_A": [[-5.193, 6.738], [-5.195, -6.738]], "symbols": "O Zr O O Zr O O Hf O O Hf O O Zr O O Zr O O Hf O O Hf O O Zr O O Zr O O Hf O O Hf O O Zr O O Zr O O Hf O O Hf O O Zr O O Zr O O Hf O O Hf O O Zr O O Zr O O Hf O O Hf O O Zr O O Zr O O Hf O O Hf O O Zr O O Zr O O Hf O O Hf O O Zr O O Zr O O Hf O O Hf O O Zr O O Zr O O Hf O O Hf O O Zr O O Zr O O Hf O O Hf O O Zr O O Zr O O Hf O O Hf O Pt Pt Pt Pt Pt Pt Pt Pt Pt Pt Pt Pt Pt Pt Pt Pt Pt Pt Pt Pt Pt Pt Pt Pt Pt Pt Pt Pt Pt Pt Pt Pt Pt Pt Pt Pt Pt Pt Pt Pt Pt Pt Pt Pt Pt", "positions_A": "-5.17 -2.38 39.11; -5.22 -4.16 38.12; -1.08 0.62 38.21; -3.83 0.99 37.98; -4.97 5.86 37.79; -4.43 3.75 36.75; -6.98 -3.89 37.17; -2.31 0.83 36.53; -6.44 -1.15 36.32; -8.89 -0.72 36.04; -7.85 -2.67 35.79; -3.15 2.08 35.11; -0.60 1.06 35.24; -5.27 -0.89 34.44; -6.32 -2.87 34.30; -3.80 4.33 33.99; -4.83 2.33 33.95; -4.27 0.39 33.21; -6.86 -0.68 33.18; -7.44 -2.65 32.46; -6.40 -4.63 32.35; -3.69 2.58 32.07; -2.67 0.61 31.94; -8.45 -1.35 31.26; -5.87 -2.43 31.19; -5.27 -4.39 30.50; -1.13 0.37 30.37; -3.79 0.84 30.10; -4.84 5.60 29.97; -4.23 3.65 29.29; -6.83 -4.18 29.19; -2.25 0.60 28.53; -6.41 -1.38 28.39; -8.90 -0.90 28.12; -7.87 -2.88 27.98; -3.29 1.90 27.34; -0.70 0.80 27.22; -5.28 -1.15 26.54; -6.33 -3.13 26.40; -3.80 4.08 26.15; -4.84 2.10 26.02; -4.23 0.15 25.35; -6.83 -0.94 25.21; -7.46 -2.90 24.57; -6.42 -4.89 24.42; -3.71 2.34 24.17; -2.68 0.35 24.02; -8.51 -1.60 23.39; -5.93 -2.70 23.23; -5.29 -4.65 22.58; -1.16 0.11 22.42; -3.81 0.58 22.19; -4.86 5.34 22.05; -4.21 3.40 21.42; -1.60 2.29 21.20; -2.28 0.34 20.58; -6.42 -1.64 20.45; -8.92 -1.18 20.18; -2.69 3.57 20.06; -3.38 1.67 19.46; -0.81 0.49 19.18; -5.30 -1.41 18.60; -6.34 -3.34 18.48; -3.77 3.80 18.12; -4.90 1.83 17.99; -9.29 -0.14 17.50; -6.65 -1.30 17.01; -7.50 -3.23 16.66; -1.32 1.67 16.64; -3.77 2.06 16.12; -2.65 0.12 16.18; -8.50 -1.77 15.33; -5.17 4.36 39.11; -5.22 2.58 38.12; -6.28 0.62 38.21; -9.02 0.99 37.98; -4.97 -0.87 37.79; -4.43 -2.99 36.75; -6.98 2.85 37.17; -7.50 0.83 36.53; -1.25 -1.15 36.32; -3.69 -0.72 36.04; -2.66 -2.67 35.79; -8.34 2.08 35.11; -5.80 1.06 35.24; -5.26 5.85 34.44; -6.32 3.87 34.30; -3.80 -2.40 33.99; -4.83 -4.40 33.95; -9.47 0.39 33.21; -1.67 -0.68 33.18; -2.25 -2.65 32.46; -6.40 2.11 32.35; -3.69 -4.16 32.07; -7.86 0.61 31.94; -3.26 -1.35 31.26; -5.87 4.31 31.19; -5.27 2.35 30.50; -6.32 0.37 30.37; -8.99 0.84 30.10; -4.84 -1.14 29.97; -4.23 -3.09 29.29; -6.83 2.56 29.19; -7.44 0.60 28.53; -1.21 -1.38 28.39; -3.70 -0.90 28.12; -2.67 -2.88 27.98; -8.48 1.90 27.34; -5.89 0.80 27.22; -5.28 5.59 26.54; -6.33 3.61 26.40; -3.80 -2.66 26.15; -4.85 -4.64 26.01; -9.42 0.15 25.35; -1.63 -0.94 25.21; -2.26 -2.90 24.57; -6.42 1.85 24.42; -3.72 -4.40 24.16; -7.88 0.35 24.02; -3.32 -1.60 23.40; -5.93 4.04 23.23; -5.29 2.09 22.58; -6.35 0.11 22.43; -9.00 0.58 22.18; -4.86 -1.40 22.05; -4.21 -3.34 21.42; -6.80 2.28 21.21; -7.47 0.34 20.59; -1.23 -1.65 20.46; -3.74 -1.16 20.20; -2.70 -3.15 20.07; -8.58 1.65 19.48; -6.01 0.51 19.17; -5.29 5.33 18.60; -6.34 3.38 18.48; -3.77 -2.90 18.21; -4.87 -4.90 18.02; -4.10 -0.07 17.55; -1.41 -1.27 17.04; -7.51 3.50 16.66; -6.46 1.63 16.60; -3.73 -4.68 16.32; -7.84 0.18 16.14; -3.46 -1.80 15.71; -6.05 3.38 6.00; -1.15 -1.49 7.92; -6.10 3.37 9.87; -1.27 -1.54 11.85; -6.36 3.31 13.85; -3.17 -1.86 6.00; -3.46 0.01 7.92; -3.21 -1.84 9.84; -3.61 0.01 11.84; -3.49 -1.96 13.74; -5.48 -0.37 6.00; -5.76 1.51 7.92; -5.52 -0.36 9.87; -5.87 1.50 11.85; -5.79 -0.43 13.74; -9.52 -1.12 6.00; -4.61 -5.98 7.92; -4.39 5.60 9.86; -4.78 -6.03 11.79; -4.73 5.54 13.91; -1.44 0.38 6.00; -6.92 -4.48 7.92; -1.50 0.38 9.88; -1.90 2.29 11.84; -1.67 0.38 13.69; -3.74 1.88 6.00; -4.03 3.75 7.92; -3.80 1.89 9.87; -4.19 3.70 11.90; -4.12 1.74 14.01; -7.78 1.13 6.00; -2.88 -3.73 7.92; -7.82 1.12 9.85; -3.02 -3.72 11.75; -8.02 1.08 13.62; -4.90 -4.11 6.00; -5.19 -2.24 7.92; -4.95 -4.12 9.84; -5.34 -2.26 11.78; -5.12 -4.20 13.73; -7.21 -2.61 6.00; -7.50 -0.74 7.92; -7.27 -2.62 9.84; -7.69 -0.82 11.79; -7.34 -2.71 13.86"}, "run_times": ["structure search with the learned potential PET-MAD and D3 (189 atoms): 564 s on 16 vCPUs (AMD EPYC).", "r²SCAN+rVV10 relaxation of the stack in our DFT code (189 atoms): 816 s on 32 vCPUs (AMD EPYC).", "r²SCAN+rVV10 gating of the stack with frozen ions in our DFT code (189 atoms): 956 s on 32 vCPUs (AMD EPYC).", "r²SCAN+rVV10 gating of the stack with relaxed ions in our DFT code (189 atoms): 3,893 s on 60 vCPUs (Intel Xeon).", "r²SCAN+rVV10 dielectric response of the bulk crystal in our DFT code (12 atoms): 99 s on 16 vCPUs (AMD EPYC)."]}